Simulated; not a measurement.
{"formula": "AgCdGaTe3", "space_group": "Cm", "property": "lattice thermal conductivity", "of": {"temperature_K": 300}, "method": {"name": "the phonons' Boltzmann equation with three-phonon, four-phonon and isotope scattering, and wave-like tunnelling between branches, on forces from r²SCAN+rVV10", "program": "The DFT code, phono3py 4.13 and FourPhonon 1.3, with our own scripts for the force constants", "known_error": "In our test of r²SCAN near 300 K on 44 crystals that are bonded in three dimensions, it lay typically 13% above single crystals' measured values and 50% above polycrystals', and one in ten was off by a factor of 2."}, "notes": ["The crystal is taken as perfectly ordered, and any mixing of its elements on one kind of site, as in a solid solution, would usually lower the conductivity, and greatly if their masses differ widely.", "The conductivity is a mean over directions, for the perfect lattice as it is at 0 K, whether or not that survives to this temperature.", "The force constants were fitted to the forces in 244 randomly displaced supercells, without the long-range forces of Born charges, for which the crystal's gap in r²SCAN+rVV10 is too narrow.", "The strongest bonds set the cubic forces' share, which says little of a loosely held atom.", "The carriers' medians are weighted by the heat that each mode carries, and that of the free path needn't be the product of the other two. These medians follow whichever modes still carry the heat, so more scattering can raise them.", "Branches are counted from the lowest at each wavevector.", "The phonons' mesh has 2,210 wavevectors, and a listed mode's share of the heat is that of all its equivalent wavevectors together. The modes nearest Γ also stand for the longer waves that the mesh misses, so their shares, and those of the lowest frequencies, depend on the mesh. The four-phonon rates are sampled at random, so the lifetime and share of a mode that is scattered mostly that way can be far off.", "Tunnelling between branches is in the conductivity, and is left out of the shares of the heat and of the medians.", "The grains' walls are taken to scatter every phonon. The values by axis within one grain have the bulk crystal's tunnelling.", "An element's sites are numbered in the order in which the structure lists them.", "Wavevectors q are in the reciprocal axes of the conventional cell.", "The values leave out spin–orbit coupling.", "The remaining notes are on the crystal's structure and ground state.", "The ground state's two gaps alone don't show whether spin–orbit coupling has inverted the bands.", "r²SCAN+rVV10 puts Cu's and Ag's filled d levels too high, so such a compound's gap is typically 0.6 to 1.1 eV too narrow, and can close.", "With spin–orbit coupling a gap in r²SCAN+rVV10 is usually too narrow, unless the bands are inverted, so it needn't be nearer the real one than the gap without."], "structure": {"cell": {"a": 14.825, "b": 4.427, "c": 6.43, "beta": 115.76}, "sites": [["Ag", "2a", 0, 0, 0], ["Cd", "2a", 0.3273, 0, 0.3238], ["Ga", "2a", 0.6592, 0, 0.6402], ["Te", "2a", 0.1593, 0, 0.8831], ["Te", "2a", 0.5006, 0, 0.2534], ["Te", "2a", 0.8247, 0, 0.59]], "relaxed_in": "r²SCAN+rVV10", "starting_structure": "a calculated one, made by putting other elements into a structure from the Materials Project or the Crystallography Open Database and relaxing it with the learned potential PET-OMat"}, "values": {"conductivity_W_per_m_K": 1.7, "conductivity_by_axis_W_per_m_K": {"a": 1.5, "b": 2.0, "c": 1.6}, "isotopically_pure_conductivity_W_per_m_K": 1.7, "conductivity_in_100_nm_grains_W_per_m_K": 1.0, "conductivity_by_axis_within_one_100_nm_grain_W_per_m_K": {"a": 0.84, "b": 1.4, "c": 0.88}, "frequency_below_which_heat_is_carried_in_100_nm_grains_cm-1": {"50%": 33, "90%": 87}, "percent_of_heat_by_the_lowest_three_branches_in_100_nm_grains": 49, "lattice_thermal_diffusivity_mm2_per_s": 1.3, "isochoric_heat_capacity_MJ_per_m3_K": 1.27, "heat_carriers": {"median_free_path_nm": 53, "median_speed_km_per_s": 1.6, "median_lifetime_ps": 24, "percent_of_heat_capacity_that_carries_half_the_heat": 0.56}, "frequency_below_which_heat_is_carried_cm-1": {"50%": 22, "90%": 74}, "percent_of_heat_by_frequency_cm-1": {"0 to 10": 16, "10 to 20": 31, "20 to 30": 15, "30 to 40": 12, "40 to 50": 7, "50 to 60": 5, "60 to 70": 3, "70 to 80": 3, "80 to 90": 2, "90 to 100": 2, "over 100": 4}, "percent_of_heat_by_branch": {"1": 22, "2": 29, "3": 15, "4": 11, "5": 4, "6": 4, "7 to 18": 15}, "modes_that_carry_the_most_heat": [{"branch": 2, "at": "q = (0, 1/17, 0)", "equivalent_wavevectors": 2, "frequency_cm-1": 8, "speed_km_per_s": 1.9, "lifetime_ps": 360, "percent_of_heat": 2.9}, {"branch": 3, "at": "q = (2/13, 0, −1/13)", "equivalent_wavevectors": 2, "frequency_cm-1": 15, "speed_km_per_s": 3.4, "lifetime_ps": 120, "percent_of_heat": 2.9}, {"branch": 3, "at": "q = (1/5, 0, 0)", "equivalent_wavevectors": 2, "frequency_cm-1": 17, "speed_km_per_s": 3.4, "lifetime_ps": 100, "percent_of_heat": 2.6}, {"branch": 1, "at": "q = (2/13, 0, −1/13)", "equivalent_wavevectors": 2, "frequency_cm-1": 7, "speed_km_per_s": 1.8, "lifetime_ps": 340, "percent_of_heat": 2.3}, {"branch": 2, "at": "q = (1/5, 0, 0)", "equivalent_wavevectors": 2, "frequency_cm-1": 9, "speed_km_per_s": 1.8, "lifetime_ps": 260, "percent_of_heat": 2.0}, {"branch": 3, "at": "q = (3/65, 0, 1/13)", "equivalent_wavevectors": 2, "frequency_cm-1": 18, "speed_km_per_s": 3.5, "lifetime_ps": 70, "percent_of_heat": 2.0}, {"branch": 2, "at": "q = (2/13, 0, −1/13)", "equivalent_wavevectors": 2, "frequency_cm-1": 7, "speed_km_per_s": 1.7, "lifetime_ps": 310, "percent_of_heat": 1.9}, {"branch": 2, "at": "q = (2/13, 1/17, −1/13)", "equivalent_wavevectors": 4, "frequency_cm-1": 10, "speed_km_per_s": 1.7, "lifetime_ps": 150, "percent_of_heat": 1.7}], "heat_capacity_weighted_anharmonic_linewidth_percent_of_frequency": 3.4, "cubic_forces_at_classical_thermal_displacements_percent_of_harmonic": 23, "four_phonon_percent_of_heat_carrying_phonons_scattering": 30, "tunnelling_percent_of_conductivity": 4}, "ground_state": {"method": "r²SCAN+rVV10", "program": "dft", "energy_above_hull_meV_per_atom": 22, "magnetic_order": "none"}, "notes_on_the_results": {"notes": ["The conductivity would be 49% higher without four-phonon scattering, and 1% lower in the relaxation-time approximation.", "Our own correction for the longest sound waves, which phono3py's mesh samples poorly, gives 13% of the conductivity.", "Tunnelling isn't calculated again for the mean values without four-phonon scattering, with one isotope of each element and in grains, but is held at 0.07 W/(m K).", "By the fitted force constants, the lowest optical mode at Γ is 24 cm⁻¹, moving the atoms mostly along b, with 44% of its kinetic energy on Te (25% on Te2 and 17% on Te3), 34% on Ag and 21% on Cd; and the lowest mode of the waves that double the cell, at the zone-boundary point q = (1, 0, 0), is 17 cm⁻¹, moving the atoms mostly along b, with 48% of its kinetic energy on Te (30% on Te2 and 12% on Te3), 35% on Ag and 14% on Cd. Under 40 cm⁻¹ the fit can be off by tens of cm⁻¹, and can hide a weak instability.", "A separate calculation of its harmonic spectrum, by frozen waves, found no imaginary mode at its own wavevectors."]}, "run_times": {"this_property": ["Drawing of randomly displaced supercells: 1 s on 4 vCPUs (AMD EPYC).", "r²SCAN+rVV10 single point, 248 runs: from 9 s (18 atoms, 24 k-points) to 65 s (30 atoms, 24 k-points) on 16 vCPUs, summing to 1.7 h.", "phono3py and FourPhonon, phonon Boltzmann transport with three-phonon scattering and randomly sampled four-phonon processes, after a fit of force constants to given forces (6 atoms, 2,210 three-phonon q-points): 7.4 min on 16 vCPUs (Intel Xeon).", "Together these used 29 vCPU-hours."]}}